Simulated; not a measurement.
{"formula": "Co3Cr3Sb2O16", "space_group": "P1", "property": "Bader charges", "method": {"name": "r²SCAN+U (U = 2.3 eV on Co and 1 eV on Cr), with Bader's analysis of the density", "program": "our DFT code", "known_error": "In our tests on over 100 crystals, our DFT code's and VASP's mean charges of an element differed by 0.01 e in the median, and by about 0.3 e at most, in perchlorates, where our DFT code's match a calculation with all the electrons."}, "notes": ["Sites are numbered by element in the order of the structure's list, and are given only where an element's atoms differ by 0.05 e or more.", "A Bader charge is not an oxidation state: in a salt it's usually smaller, and in an alloy it also counts how the atoms share the space.", "Our own script averages the atoms' charges, and gives any maximum of the density on a bond between two like atoms of a non-metal or metalloid to those atoms.", "The values leave out spin–orbit coupling.", "The remaining notes are on the crystal's structure and ground state.", "In our tests on oxides, the gap in r²SCAN with a U missed measured ones by 0.5 eV on average, and was about as often too wide as too narrow.", "r²SCAN+U can choose the wrong magnetic order, or give one to a crystal that really has none."], "caution": "The crystal's structure or ground state is in some doubt; see the notes after the results.", "values": {"mean_charges_e": {"Co": 1.58, "Cr": 2.07, "Sb": 3.05, "O": -1.06}, "charges_of_unlike_sites_e": {"Co1": 1.67, "Co2": 1.54, "Co3": 1.54, "O1": -1.11, "O2": -1.17, "O3": -1.0, "O4": -0.95, "O5": -0.97, "O6": -1.1, "O7": -1.12, "O8": -1.1, "O9": -1.03, "O10": -1.15, "O11": -1.09, "O12": -1.08, "O13": -1.07, "O14": -1.02, "O15": -0.96, "O16": -1.12}, "mean_basin_volumes_Å3": {"Co": 7.1, "Cr": 6.9, "Sb": 9.2, "O": 12.3}}, "structure": {"cell": {"a": 5.689, "b": 5.705, "c": 9.13, "alpha": 88.79, "beta": 88.94, "gamma": 60.29}, "sites": [["Co", "1a", 0, 0, 0], ["Co", "1a", 0.0047, 0.5064, -0.0016], ["Co", "1a", 0.8257, 0.3345, 0.4947], ["Cr", "1a", 0.33, 0.831, 0.4883], ["Cr", "1a", 0.3397, 0.3334, 0.5098], ["Cr", "1a", 0.5018, -0.0024, 0.992], ["Sb", "1a", 0.5234, 0.4953, 0.7756], ["Sb", "1a", 0.8434, 0.8192, 0.2722], ["O", "1a", 0.0054, -0.007, 0.3892], ["O", "1a", 0.0098, 0.4858, 0.3833], ["O", "1a", 0.1387, 0.6844, 0.1183], ["O", "1a", 0.1604, 0.1644, 0.0951], ["O", "1a", 0.1636, 0.1686, 0.5883], ["O", "1a", 0.2131, 0.6452, 0.6272], ["O", "1a", 0.3483, 0.3283, 0.8931], ["O", "1a", 0.3431, 0.8382, 0.8877], ["O", "1a", 0.4962, 0.4918, 0.3898], ["O", "1a", 0.5063, 0.9904, 0.3894], ["O", "1a", 0.653, 0.6467, 0.6141], ["O", "1a", 0.6536, 0.1985, 0.626], ["O", "1a", 0.6865, 0.6885, 0.1177], ["O", "1a", 0.6947, 0.1285, 0.1199], ["O", "1a", 0.8527, 0.836, 0.8943], ["O", "1a", 0.8593, 0.329, 0.8833]], "relaxed_in": "r²SCAN+U (U = 2.3 eV on Co and 1 eV on Cr)", "starting_structure": "a calculated one from the Materials Project"}, "ground_state": {"method": "r²SCAN+U", "program": "our DFT code", "energy_above_hull_meV_per_atom": 167, "magnetic_order": "ferromagnetic", "kind_of_order_is_decided_in_this_method": false}, "notes_on_the_results": {"notes": ["The remaining notes are on the crystal's structure and ground state.", "The magnetic order is undecided, since the lowest states are too close to rank with confidence."]}, "run_times": {"this_property": ["Our DFT code, r²SCAN+U single point with Bader charges (24 atoms, 168 k-points, spin-polarised): 5.4 min on 16 vCPUs (AMD EPYC)."]}}